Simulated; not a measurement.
{"formula": "PbTa2V2O11", "space_group": "R-3m", "property": "orbital make-up of the electronic states", "method": {"name": "r²SCAN, with Löwdin's projections of the states", "program": "our DFT code", "known_error": "In our tests on 61 crystals, our DFT code and VASP agreed within 0.05 eV on a centre and 1 point on a share nine times in ten, but another choice of orbitals often changes a share by 10 to 60% of itself, and typically moves a centre by 0.1 eV, or by 0.3 for an early metal's d and 0.7 for a metal's p."}, "notes": ["Our DFT code projects the states on free atoms' orbitals, made orthogonal by Löwdin's method, and our own script averages over energy, so counts and shares are approximate.", "A shell's centre is the mean energy of the middle 80% of its filled states, over all its element's atoms, and its marks are the means around their 10% and 90% points. Its count includes its share of the bonds, so a formally empty shell has one too.", "What a shell has below the lowest energy that is counted, as in the 2s bands of N, O and F, is left out, so its count can be short.", "Energies are from the valence-band top, and states are counted down to −12 eV, or −17 for Pb 6s. A shell may have gaps between its marks, so its centre is a mean and needn't be a level. Weight in a distant band can pull a mark far out, and the centre too.", "The shares of the highest filled and the lowest empty state are means over any states that are degenerate with them. Those within 0.3 eV can differ, since a flatter band nearby can outweigh that state.", "The rest of the states lies in shells that aren't named, such as most elements' outer s, or in no orbital, as between the atoms. Most metals' empty p shells aren't projected on, so their neighbours' counts and shares take in part of that weight.", "These states are calculated without spin–orbit coupling, which would split Pb 6p and Ta 5d.", "The remaining notes are on the crystal's structure and ground state.", "In our tests on thirteen oxides of pentavalent V, the gap in r²SCAN was from 13% narrower than the measured one to 30% wider, and more often wider.", "With spin–orbit coupling a gap in r²SCAN is usually too narrow, so it needn't be nearer the real one than the gap without."], "values": {"filled_shells": {"Pb 6s": {"electrons_per_atom": 1.9, "centre_eV": -5.24, "lower_mark_eV": -6.7, "upper_mark_eV": -0.9}, "Pb 6p": {"electrons_per_atom": 0.7, "centre_eV": -3.1, "lower_mark_eV": -4.4, "upper_mark_eV": -1.3}, "Ta 5d": {"electrons_per_atom": 2.3, "centre_eV": -3.8, "lower_mark_eV": -5.2, "upper_mark_eV": -2.0}, "V 3d": {"electrons_per_atom": 2.9, "centre_eV": -3.02, "lower_mark_eV": -4.6, "upper_mark_eV": -1.7}, "O 2p": {"electrons_per_atom": 4.8, "centre_eV": -2.21, "lower_mark_eV": -4.6, "upper_mark_eV": -0.5}}, "shares_within_0.3_eV_of_the_valence_band_top_percent": {"O 2p": 98, "the rest": 1}, "shares_within_0.3_eV_of_the_conduction_band_bottom_percent": {"V 3d": 43, "Ta 5d": 42, "O 2p": 11, "Pb 6p": 3, "the rest": 2}, "shares_of_the_highest_filled_state_percent": {"O 2p": 100}, "shares_of_the_lowest_empty_state_percent": {"Ta 5d": 48, "V 3d": 42, "O 2p": 8, "the rest": 2}}, "structure": {"cell": {"a": 5.558, "c": 27.06}, "sites": [["Pb", "3a", 0, 0, 0], ["Ta", "6c", 0, 0, 0.1292], ["V", "6c", 0, 0, 0.3933], ["O", "6c", 0, 0, 0.3331], ["O", "9d", 0.5, 0, 0.5], ["O", "18h", 0.1609, 0.8391, 0.0793]], "relaxed_in": "r²SCAN", "starting_structure": "a calculated one from the Open Quantum Materials Database"}, "ground_state": {"method": "r²SCAN", "program": "our DFT code", "energy_above_hull_meV_per_atom": 12, "magnetic_order": "none"}, "run_times": {"this_property": ["Our DFT code, r²SCAN single point with density of states (16 atoms, 6×6×6 k-mesh, 12×12×12 k-mesh for the density of states): 22 s on 16 vCPUs (AMD EPYC)."]}}